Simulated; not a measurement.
{"material": "P6₃mc AlN(11-20) on Fm-3m Al(111)", "what": "A dielectric film's permittivity, and the inverse capacitance of its ideal interface, calculated in r²SCAN+rVV10", "check_against_measurements": "The interface capacitance from this method failed its check against measurements, so it is only an ideal, abrupt interface's and shouldn't be taken for a real device's. On six measured capacitors it did worse than guessing, being about 60 m²/F too low for two of amorphous Al₂O₃, for which sapphire stood in, and from 7 too low to 9 too high for the others. The permittivities were far better than guessing, but also missed the bars that were set beforehand: the static one through a few crystals with soft modes, and the electronic one narrowly.", "cell": {"method": "Both lattices are from r²SCAN+rVV10 in VASP, and the electrode is strained to fit the film. This is the pair's smallest fit, whose faces needn't be those that would grow. The learned potential PET-MAD, with D3's dispersion, relaxed 32 placings and chose the endings and how the two lie. r²SCAN+rVV10 in our DFT code then relaxed the stack to 0.01 eV/Å, within any symmetry that it nearly had, and with the electrode's last 3 Å held where that potential left it. The DFT runs have no spin. It wasn't searched for unstable modes, and nothing tests whether the two would react.", "film": {"bulk_lattice_lengths_A": [3.102, 3.102, 4.972], "atoms": 56, "thickness_between_outer_atoms_A": 20.1, "plane_at_the_interface_before_relaxing": "2 Al and 2 N"}, "electrode": {"bulk_lattice_lengths_A": [3.978, 3.978, 3.978], "atoms": 20, "thickness_between_outer_atoms_A": 9.8, "plane_at_the_interface_before_relaxing": "4 Al", "strain_in_the_plane": "+2.1% and −4.5%"}, "shortest_distance_across": "1.95 Å, from the electrode's Al to the film's N"}, "definitions": "The permittivity is along the film's normal. For a film of thickness t, 1/C per area is t/(ε ε₀) plus this one interface's inverse capacitance, and a capacitor's other interface adds its own. t counts from where the film would begin if all its atoms had the density of its middle, and each Å by which that plane is moved into the film adds 11.29/ε m²/F. A negative value only means that the film acts thinner than t. The added oxide thickness is the same quantity in Å of SiO₂. The electrode's imperfect screening is included. A small part of that, the Fermi level's rise within its bands, was worked out from its levels outside the program. Here t counts from 1.12 Å above the electrode's highest atom. Our DFT code's own output counts t from the input's dielectric_boundary, midway between the two sides, and lacks that small part, so it prints another value.", "with_relaxed_ions": {"method": "r²SCAN+rVV10, on 5×5 k-points with 0.15 eV of Gaussian smearing. A charged sheet over the film draws in 3×10¹² electrons per cm², and the values come from a straight line through the potential's change in the film. The ions relax in its field, at 0 K, with the film free along its normal and in shear but clamped in its plane. Constant forces cancel those that the first relaxation left.", "program": "Our DFT code (PAW, 500 eV)", "known_error": "The permittivity was a median of 4% from measurements at room temperature, on 39 crystals, but four of the five measured above 30 came out 18 to 110% too high. The inverse capacitance failed its check, and in trials on about 40 stacks a thicker film, a tighter relaxation or an electrode's finer k-mesh moved it by up to 0.8 m²/F, but for one that then fell into another structure.", "errors_from_the_lines_bend_and_any_leak_alone": {"permittivity": 0.03, "inverse_capacitance_m2_per_F": 0.06}, "static_permittivity": 7.86, "inverse_interface_capacitance_m2_per_F": -0.2, "added_oxide_thickness_A": -0.1}, "with_frozen_ions": {"method": "r²SCAN+rVV10, on 5×5 k-points with 0.15 eV of Gaussian smearing. A charged sheet over the film draws in 3×10¹² electrons per cm², and the values come from a straight line through the potential's change in the film. The ions are frozen.", "program": "Our DFT code (PAW, 500 eV)", "known_error": "The permittivity was 5% too high on average, against 36 measured crystals. This inverse capacitance wasn't compared with measurements. A k-mesh twice as fine moved it by up to 0.3 m²/F on ten electrodes. VASP repeated it within 0.5 on five of the six stacks that had a value in both codes.", "errors_from_the_lines_bend_and_any_leak_alone": {"permittivity": 0.01, "inverse_capacitance_m2_per_F": 0.1}, "electronic_permittivity": 4.2, "inverse_interface_capacitance_m2_per_F": -0.2, "added_oxide_thickness_A": -0.1}, "bulk_crystal": {"method": "The dielectric response of the film's bulk crystal in r²SCAN+rVV10, along the film's normal, at 0 K and in a fixed cell", "program": "our DFT code", "known_error": "Against measurements, the electronic value was 5% too high on average (41 crystals). The static one was a median of 5% off (43), but up to 60% too high where a mode is soft, and over three times too high in rutile.", "pressure_at_this_lattice_GPa": 0.3, "static_permittivity": 7.74, "electronic_permittivity": 4.19}, "structure": {"about": "As relaxed above. The first 56 atoms are the film's.", "cell_in_the_plane_A": [[4.972, 0.0], [0.0, 5.372]], "symbols": "Al Al N N Al Al N N Al Al N N Al Al N N Al Al N N Al Al N N Al Al N N Al Al N N Al Al N N Al Al N N Al Al N N Al Al N N Al Al N N Al Al N N Al Al Al Al Al Al Al Al Al Al Al Al Al Al Al Al Al Al Al Al", "positions_A": "4.77 0.74 37.66; 2.29 4.63 37.66; 3.00 0.90 37.83; 0.52 4.48 37.83; -0.10 3.57 36.34; 2.39 1.80 36.34; 2.98 3.58 36.30; 0.49 1.79 36.30; 4.86 0.89 34.72; 2.38 4.48 34.72; 2.96 0.91 34.74; 0.48 4.47 34.74; 4.86 3.58 33.19; 2.38 1.79 33.19; 2.97 3.58 33.18; 0.48 1.79 33.18; 4.86 0.89 31.63; 2.38 4.48 31.63; 2.96 0.90 31.63; 0.48 4.48 31.63; 4.86 3.58 30.08; 2.38 1.79 30.08; 2.96 3.58 30.08; 0.48 1.79 30.08; 4.86 0.90 28.52; 2.37 4.48 28.52; 2.96 0.90 28.53; 0.48 4.48 28.53; 4.86 3.58 26.97; 2.37 1.79 26.97; 2.96 3.58 26.97; 0.48 1.79 26.97; 4.86 0.90 25.42; 2.37 4.48 25.42; 2.96 0.90 25.42; 0.47 4.48 25.42; 4.86 3.58 23.87; 2.37 1.79 23.87; 2.96 3.58 23.87; 0.47 1.79 23.87; 4.86 0.90 22.31; 2.37 4.47 22.31; 2.96 0.89 22.32; 0.47 4.48 22.32; 4.85 3.59 20.77; 2.37 1.79 20.77; 2.96 3.58 20.76; 0.47 1.80 20.76; 4.85 0.91 19.19; 2.37 4.46 19.19; 2.97 0.86 19.23; 0.48 4.51 19.23; 4.84 3.61 17.72; 2.36 1.76 17.72; 2.98 3.52 17.70; 0.49 1.86 17.70; 1.41 3.36 6.00; 3.04 3.36 8.34; 2.15 4.70 10.67; 1.35 3.31 13.12; 2.84 3.54 15.76; 1.41 0.67 6.00; 3.04 0.67 8.34; 2.17 2.01 10.71; 1.26 0.66 13.01; 2.84 0.78 15.26; 3.89 4.70 6.00; 0.55 4.70 8.34; 4.64 0.68 10.67; 3.75 4.71 13.01; 0.36 4.59 15.26; 3.89 2.01 6.00; 0.55 2.01 8.34; 4.66 3.36 10.71; 3.84 2.06 13.12; 0.35 1.83 15.76"}, "run_times": ["structure search with the learned potential PET-MAD and D3 (76 atoms): 181 s on 16 vCPUs (AMD EPYC).", "r²SCAN+rVV10 relaxation of the stack in our DFT code (76 atoms): 68 s on 16 vCPUs (AMD EPYC).", "r²SCAN+rVV10 gating of the stack with frozen ions in our DFT code (76 atoms): 107 s on 16 vCPUs (AMD EPYC).", "r²SCAN+rVV10 gating of the stack with relaxed ions in our DFT code (76 atoms): 338 s on 16 vCPUs (AMD EPYC).", "r²SCAN+rVV10 dielectric response of the bulk crystal in our DFT code (4 atoms): 18 s on 16 vCPUs (AMD EPYC)."]}